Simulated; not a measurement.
{"formula": "K3NaTh2O6", "space_group": "C2/c", "property": "infrared spectrum", "method": {"name": "r²SCAN, from the harmonic vibrations at Γ and the Born charges", "program": "dft", "known_error": "In our tests of r²SCAN on 200 measured infrared and Raman lines of 41 crystals, half of the frequencies were within 1.6% and nine in ten within 7%, soft ones worst, but no intensity was compared with a measurement."}, "notes": ["By symmetry, the optical modes are 15Ag + 18Bg, seen in Raman spectra alone; and 17Au + 19Bu, seen in infrared spectra alone.", "Only a few kinds of bond are examined in naming a mode's motion, so it may also stretch others.", "The lines are at their harmonic, transverse frequencies. Stability away from Γ wasn't calculated. Intensities are areas, averaged over directions and for a mole of the formula as it's written. A relative one has the largest as 100, and is null where symmetry forbids the line. Brackets give the direction of the field that is absorbed. Only the main shares of the kinetic energy are given.", "The values leave out spin–orbit coupling.", "The remaining notes are on the crystal's structure and ground state.", "The gap in r²SCAN is typically 20 to 30% too narrow, by our tests.", "With spin–orbit coupling a gap in r²SCAN is usually too narrow, so it needn't be nearer the real one than the gap without."], "caution": "Some of these results are doubtful; see the notes after them.", "structure": {"cell": {"a": 6.292, "b": 10.904, "c": 12.613, "beta": 99.54}, "sites": [["K", "4c", 0.25, 0.25, 0], ["K", "8f", 0.2326, 0.0776, 0.4998], ["Na", "4e", 0, 0.9164, 0.25], ["Th", "4e", 0, 0.2506, 0.25], ["Th", "4e", 0, 0.5833, 0.25], ["O", "8f", 0.0991, 0.4166, 0.1517], ["O", "8f", 0.151, 0.2671, 0.6521], ["O", "8f", 0.1503, 0.0995, 0.1527]], "relaxed_in": "r²SCAN", "starting_structure": "a measured one from the Crystallography Open Database"}, "values": {"infrared_active_lines": 36, "strongest_line_cm-1": 252, "its_intensity_km_per_mol": 1392, "total_intensity_km_per_mol": 7504, "highest_polar_longitudinal_frequency_cm-1": 558, "lines": [{"frequency_cm-1": 40, "symmetry": "Bg", "relative_intensity": null, "raman_active": true, "kinetic_energy": "Th 81%"}, {"frequency_cm-1": 42, "symmetry": "Ag", "relative_intensity": null, "raman_active": true, "kinetic_energy": "Th 82%"}, {"frequency_cm-1": 65, "symmetry": "Bu (⊥ b)", "relative_intensity": 0, "raman_active": false, "kinetic_energy": "K 95%"}, {"frequency_cm-1": 69, "symmetry": "Au (∥ b)", "relative_intensity": 1, "raman_active": false, "kinetic_energy": "K 91%"}, {"frequency_cm-1": 79, "symmetry": "Bg", "relative_intensity": null, "raman_active": true, "kinetic_energy": "Th 72%, K 25%"}, {"frequency_cm-1": 79, "symmetry": "Bu (⊥ b)", "relative_intensity": 0, "raman_active": false, "kinetic_energy": "Th 72%, K 26%"}, {"frequency_cm-1": 80, "symmetry": "Bg", "relative_intensity": null, "raman_active": true, "kinetic_energy": "Th 86%"}, {"frequency_cm-1": 87, "symmetry": "Au (∥ b)", "relative_intensity": 0, "raman_active": false, "kinetic_energy": "K 90%"}, {"frequency_cm-1": 93, "symmetry": "Bu (⊥ b)", "relative_intensity": 0, "raman_active": false, "kinetic_energy": "K 76%, Th 20%"}, {"frequency_cm-1": 99, "symmetry": "Bu (⊥ b)", "relative_intensity": 4, "raman_active": false, "kinetic_energy": "K 46%, Na 44%"}, {"frequency_cm-1": 114, "symmetry": "Ag", "relative_intensity": null, "raman_active": true, "kinetic_energy": "K 98%"}, {"frequency_cm-1": 116, "symmetry": "Bg", "relative_intensity": null, "raman_active": true, "kinetic_energy": "Na 76%, K 16%"}, {"frequency_cm-1": 121, "symmetry": "Bg", "relative_intensity": null, "raman_active": true, "kinetic_energy": "K 70%, Th 22%"}, {"frequency_cm-1": 126, "symmetry": "Au (∥ b)", "relative_intensity": 0, "raman_active": false, "kinetic_energy": "K 93%"}, {"frequency_cm-1": 127, "symmetry": "Au (∥ b)", "relative_intensity": 0, "raman_active": false, "kinetic_energy": "K 93%"}, {"frequency_cm-1": 136, "symmetry": "Bu (⊥ b)", "relative_intensity": 0, "raman_active": false, "kinetic_energy": "K 71%, Th 17%"}, {"frequency_cm-1": 139, "symmetry": "Bu (⊥ b)", "relative_intensity": 0, "raman_active": false, "kinetic_energy": "K 63%, Na 28%"}, {"frequency_cm-1": 145, "symmetry": "Ag", "relative_intensity": null, "raman_active": true, "kinetic_energy": "K 66%, Th 17%"}, {"frequency_cm-1": 147, "symmetry": "Au (∥ b)", "relative_intensity": 9, "raman_active": false, "kinetic_energy": "Na 49%, K 38%"}, {"frequency_cm-1": 148, "symmetry": "Bu (⊥ b)", "relative_intensity": 7, "raman_active": false, "kinetic_energy": "Na 39%, K 38%, O 15%"}, {"frequency_cm-1": 149, "symmetry": "Bg", "relative_intensity": null, "raman_active": true, "kinetic_energy": "K 44%, Na 36%"}, {"frequency_cm-1": 153, "symmetry": "Ag", "relative_intensity": null, "raman_active": true, "kinetic_energy": "K 94%"}, {"frequency_cm-1": 158, "symmetry": "Bg", "relative_intensity": null, "raman_active": true, "kinetic_energy": "K 51%, Na 34%"}, {"frequency_cm-1": 160, "symmetry": "Ag", "relative_intensity": null, "raman_active": true, "kinetic_energy": "Na 72%"}, {"frequency_cm-1": 160, "symmetry": "Bu (⊥ b)", "relative_intensity": 7, "raman_active": false, "kinetic_energy": "Na 52%, K 19%, Th 16%"}, {"frequency_cm-1": 165, "symmetry": "Bg", "relative_intensity": null, "raman_active": true, "kinetic_energy": "K 61%, Na 25%"}, {"frequency_cm-1": 170, "symmetry": "Au (∥ b)", "relative_intensity": 3, "raman_active": false, "kinetic_energy": "K 36%, Na 29%, Th 26%"}, {"frequency_cm-1": 181, "symmetry": "Bu (⊥ b)", "relative_intensity": 4, "raman_active": false, "kinetic_energy": "K 44%, Th 38%, O 16%"}, {"frequency_cm-1": 181, "symmetry": "Au (∥ b)", "relative_intensity": 0, "raman_active": false, "kinetic_energy": "K 51%, Th 39%"}, {"frequency_cm-1": 185, "symmetry": "Bg", "relative_intensity": null, "raman_active": true, "kinetic_energy": "Th 72%, K 24%"}, {"frequency_cm-1": 188, "symmetry": "Ag", "relative_intensity": null, "raman_active": true, "kinetic_energy": "Th 72%, K 24%"}, {"frequency_cm-1": 188, "symmetry": "Bu (⊥ b)", "relative_intensity": 0, "raman_active": false, "kinetic_energy": "Th 46%, O 29%, K 25%"}, {"frequency_cm-1": 190, "symmetry": "Au (∥ b)", "relative_intensity": 0, "raman_active": false, "kinetic_energy": "K 51%, Th 31%, O 16%"}, {"frequency_cm-1": 195, "symmetry": "Ag", "relative_intensity": null, "raman_active": true, "kinetic_energy": "O 92%"}, {"frequency_cm-1": 199, "symmetry": "Bu (⊥ b)", "relative_intensity": 12, "raman_active": false, "kinetic_energy": "O 77%, K 16%"}, {"frequency_cm-1": 204, "symmetry": "Bg", "relative_intensity": null, "raman_active": true, "kinetic_energy": "O 95%"}, {"frequency_cm-1": 206, "symmetry": "Au (∥ b)", "relative_intensity": 0, "raman_active": false, "kinetic_energy": "O 78%, K 20%"}, {"frequency_cm-1": 216, "symmetry": "Bg", "relative_intensity": null, "raman_active": true, "kinetic_energy": "O 95%"}, {"frequency_cm-1": 223, "symmetry": "Bu (⊥ b)", "relative_intensity": 18, "raman_active": false, "kinetic_energy": "O 57%, K 39%"}, {"frequency_cm-1": 251, "symmetry": "Bu (⊥ b)", "relative_intensity": 97, "raman_active": false, "kinetic_energy": "O 81%"}, {"frequency_cm-1": 251, "symmetry": "Bg", "relative_intensity": null, "raman_active": true, "kinetic_energy": "O 85%"}, {"frequency_cm-1": 252, "symmetry": "Au (∥ b)", "relative_intensity": 100, "raman_active": false, "kinetic_energy": "O 82%"}, {"frequency_cm-1": 253, "symmetry": "Ag", "relative_intensity": null, "raman_active": true, "kinetic_energy": "O 85%"}, {"frequency_cm-1": 287, "symmetry": "Ag", "relative_intensity": null, "raman_active": true, "kinetic_energy": "O 100%"}, {"frequency_cm-1": 292, "symmetry": "Bg", "relative_intensity": null, "raman_active": true, "kinetic_energy": "O 97%", "motion": "stretches Th–O"}, {"frequency_cm-1": 293, "symmetry": "Bu (⊥ b)", "relative_intensity": 0, "raman_active": false, "kinetic_energy": "O 98%", "motion": "stretches Th–O"}, {"frequency_cm-1": 298, "symmetry": "Au (∥ b)", "relative_intensity": 15, "raman_active": false, "kinetic_energy": "O 88%"}, {"frequency_cm-1": 310, "symmetry": "Au (∥ b)", "relative_intensity": 71, "raman_active": false, "kinetic_energy": "O 95%", "motion": "stretches Th–O"}, {"frequency_cm-1": 311, "symmetry": "Bg", "relative_intensity": null, "raman_active": true, "kinetic_energy": "O 96%", "motion": "stretches Th–O"}, {"frequency_cm-1": 313, "symmetry": "Bu (⊥ b)", "relative_intensity": 70, "raman_active": false, "kinetic_energy": "O 97%", "motion": "stretches Th–O"}, {"frequency_cm-1": 315, "symmetry": "Ag", "relative_intensity": null, "raman_active": true, "kinetic_energy": "O 96%", "motion": "stretches Th–O"}, {"frequency_cm-1": 322, "symmetry": "Bu (⊥ b)", "relative_intensity": 23, "raman_active": false, "kinetic_energy": "O 98%", "motion": "stretches Th–O"}, {"frequency_cm-1": 324, "symmetry": "Ag", "relative_intensity": null, "raman_active": true, "kinetic_energy": "O 100%", "motion": "stretches Th–O"}, {"frequency_cm-1": 326, "symmetry": "Bg", "relative_intensity": null, "raman_active": true, "kinetic_energy": "O 100%", "motion": "stretches Th–O"}, {"frequency_cm-1": 327, "symmetry": "Au (∥ b)", "relative_intensity": 8, "raman_active": false, "kinetic_energy": "O 99%", "motion": "stretches Th–O"}, {"frequency_cm-1": 342, "symmetry": "Bg", "relative_intensity": null, "raman_active": true, "kinetic_energy": "O 96%", "motion": "stretches Th–O"}, {"frequency_cm-1": 342, "symmetry": "Au (∥ b)", "relative_intensity": 0, "raman_active": false, "kinetic_energy": "O 97%", "motion": "stretches Th–O"}, {"frequency_cm-1": 346, "symmetry": "Bu (⊥ b)", "relative_intensity": 0, "raman_active": false, "kinetic_energy": "O 96%", "motion": "stretches Th–O"}, {"frequency_cm-1": 346, "symmetry": "Ag", "relative_intensity": null, "raman_active": true, "kinetic_energy": "O 96%", "motion": "stretches Th–O"}, {"frequency_cm-1": 363, "symmetry": "Bu (⊥ b)", "relative_intensity": 76, "raman_active": false, "kinetic_energy": "O 82%", "motion": "stretches Th–O"}, {"frequency_cm-1": 368, "symmetry": "Ag", "relative_intensity": null, "raman_active": true, "kinetic_energy": "O 97%", "motion": "stretches Th–O"}, {"frequency_cm-1": 368, "symmetry": "Au (∥ b)", "relative_intensity": 0, "raman_active": false, "kinetic_energy": "O 97%", "motion": "stretches Th–O"}, {"frequency_cm-1": 369, "symmetry": "Bu (⊥ b)", "relative_intensity": 7, "raman_active": false, "kinetic_energy": "O 96%", "motion": "stretches Th–O"}, {"frequency_cm-1": 370, "symmetry": "Bg", "relative_intensity": null, "raman_active": true, "kinetic_energy": "O 98%", "motion": "stretches Th–O"}, {"frequency_cm-1": 495, "symmetry": "Bg", "relative_intensity": null, "raman_active": true, "kinetic_energy": "O 88%", "motion": "stretches Th–O"}, {"frequency_cm-1": 498, "symmetry": "Ag", "relative_intensity": null, "raman_active": true, "kinetic_energy": "O 100%", "motion": "stretches Th–O"}, {"frequency_cm-1": 503, "symmetry": "Au (∥ b)", "relative_intensity": 0, "raman_active": false, "kinetic_energy": "O 98%", "motion": "stretches Th–O"}, {"frequency_cm-1": 558, "symmetry": "Au (∥ b)", "relative_intensity": 0, "raman_active": false, "kinetic_energy": "O 100%", "motion": "stretches Th–O"}, {"frequency_cm-1": 558, "symmetry": "Ag", "relative_intensity": null, "raman_active": true, "kinetic_energy": "O 100%", "motion": "stretches Th–O"}]}, "ground_state": {"method": "r²SCAN", "program": "dft", "energy_above_hull_meV_per_atom": 3, "magnetic_order": "none"}, "notes_on_the_results": {"notes": ["The second strongest line, at 251 cm⁻¹, is 97% as strong as the strongest, so a small error could make them change places.", "The Born charges, as means over directions and each element's atoms, are 1.18 for K, 1.04 for Na, 4.59 for Th and −2.29 for O. A line's dipole needn't follow from the mean Born charges, since their principal values run from 0.96 to 1.46 for K, from 3.23 to 5.29 for Th and from −3.35 to −1.35 for O."]}, "run_times": {"this_property": ["r²SCAN DFPT Γ-point phonons, permittivity and Born charges with their ground state (24 atoms, 30 k-points, further k-points of its own for the field's response): 64 s on 16 vCPUs (AMD EPYC)."]}}